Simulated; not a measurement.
{"formula": "KIO3", "space_group": "R3m", "property": "relaxed structure and ground state", "method": {"name": "PBE0", "program": "dft", "in_general": "The crystal is relaxed with density functional theory in a plane-wave PAW code, using PBE0, a hybrid functional with a quarter of exact exchange, with spin. DFT starts from a learned potential's guess (PET-MAD or PET-OMat) where that lies near the starting structure, and from the starting structure too where the guess goes far. A few collinear magnetic orders are tried wherever a moment survives, and the relaxation keeps the starting symmetry unless such an order lowers it. All this is at 0 K, for perfectly ordered crystals, without zero-point energy, spin–orbit coupling, a Hubbard U or long-range dispersion forces. Here r²SCAN relaxes each crystal first and searches its magnetic orders. PBE0 then relaxes it again on a coarser k-mesh, and its energy is corrected to the usual mesh by the change that r²SCAN shows between the two. In HSE06, where we tested it, that leaves an error of about 2 meV per atom in an insulator, and up to 20 in a metal. Where both functionals give a crystal no moments and a gap of over 0.15 eV, and r²SCAN shows that the coarser mesh displaces its structure, that is corrected in the same way.", "caveats": ["At room temperature the crystal is triclinic, so a measurement may be of that form and not of this one."]}, "structure": {"cell": {"a": 6.283, "c": 8.077}, "sites": [["K", "3a", 0, 0, 0], ["I", "3a", 0, 0, 0.5126], ["O", "9b", 0.1466, 0.8534, 0.4084]], "relaxed_in": "PBE0", "starting_structure": "a calculated one from the Materials Project", "before_relaxation": {"space_group": "R3m", "cell": {"a": 6.203, "c": 7.864}, "sites": [["K", "3a", 0, 0, 0], ["I", "3a", 0, 0, 0.4985], ["O", "9b", 0.1488, 0.8512, 0.3883]]}}, "values": {"volume_Å3_per_atom": 18.41, "density_g_per_cm3": 3.86, "formation_energy_eV_per_atom": -0.856, "band_gap_eV": 4.66, "least_direct_gap_eV": 4.66, "magnetic_order": "none"}, "notes_on_the_results": {"notes": ["Relaxed KIO₃: space group R3m, 5 atoms in the primitive cell, 18.41 Å³ per atom, 3.86 g/cm³", "Neighbours: K has 9 O (3 at 2.91 and 6 at 3.21 Å) [3 more O at 3.66 Å]. I has 3 O at 1.80 Å [IO₃ trigonal pyramid]. O has 1 I at 1.80 Å and 3 K (1 at 2.91 and 2 at 3.21 Å).", "Formation energy: −0.856 eV per atom, from bcc K (space group Im-3m), solid I₂ (space group Cmce) and O₂ molecules.", "Magnetism: no moments.", "r²SCAN had relaxed the crystal to 17.87 Å³ per atom.", "Band gap (PBE0): 4.66 eV, direct, at the zone-boundary point k = (0, 0, 1.5). On this structure r²SCAN's gap is 3.21 eV, and direct. Here k is in the reciprocal axes of the conventional cell."]}, "run_times": {"this_calculation": ["r²SCAN single point, 4 runs (5 atoms): from 3 s (32 k-points) to 8 s (500 k-points) on 4 vCPUs, summing to 21 s.", "r²SCAN relaxation (5 atoms, 108 k-points, 8 steps): 11 s on 4 vCPUs (AMD EPYC).", "PBE0 relaxation (5 atoms, 32 k-points, 8 steps): 33 s on 16 vCPUs (AMD EPYC).", "r²SCAN single point with band energies, 2 runs (5 atoms, 108 k-points): 3 s (bands at 10 k-points) and 6 s (bands at 102 k-points) on 4 vCPUs (AMD EPYC).", "PBE0 single point (5 atoms, 54 k-points): 6 s on 16 vCPUs (Intel Xeon).", "Together these used 13 vCPU-minutes."]}}